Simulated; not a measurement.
{"material": "amorphous Nb₀.₈Si₀.₂O₂.₄ on GaP", "family": "amorphous insulators on silicon, germanium and other cubic channels", "design": {"channel": "GaP", "host": "Nb", "guest": "Si", "share": 0.2, "nitrogen": 0}, "what": "one cell of amorphous Nb₀.₈Si₀.₂O₂.₄", "formula": "Nb24O72Si6", "method": "Quenched from the melt with the learned potential PET-MAD, which also gave the vibrations, and relaxed with its cell in r²SCAN (our DFT code). The gap with vibrations is from one snapshot, so its difference from the gap at rest is noisy. A gap is at Γ. It passes over one filled level for every 20 anions, and up to as many empty ones that are spread over fewer than ten atoms. Our DFT code is version 0.2.0, and VASP is version 6.6.1, in our patched build r10. PET-MAD gives forces in two ways, as the gradient of its energy and by a quicker direct prediction, which needn't agree with it. This cell was quenched with the gradient, and the glasses in the method's own check against measurements with the direct forces. The optical permittivity is from r²SCAN in VASP.", "check_against_measurements": {"summary": "This method failed its check, against internal photoemission from one group on 12 channels and photoemission from seven groups on silicon. Between channels, a change in the insulator's conduction edge over the channel's valence edge was 0.68 eV off (root mean square), where 0.5 was allowed and predicting no change gives 0.70. A change of insulator was 0.69 eV off for electrons, against 0.64, and 0.87 for holes, against 0.92. Without silica, both were about twice as far off as predicting no change. Against internal photoemission, the conduction edges of insulators other than silica lay 0.5 eV too low on silicon, on average, and 0.5 eV too high on germanium. Barriers for holes were 0.7 eV too high on average, and Al₂O₃'s and HfO₂'s on silicon 0.9 to 2.3 eV too high. Nine of the alloy channels weren't compared, SiGe among them. The channel's gap, which the barrier for electrons subtracts, is unchecked, as are the density, the permittivity and the bonds.", "properties": {}}, "caveats": ["By our own rule, a cell is partly crystallised if its cations' strongest Bragg peak is over half a perfect crystal's. Glassy ones have 0.15 to 0.4 of it, and some lie between.", "The hybrid's gaps of these glasses can miss those of real films by about 2 eV either way. Silica's is 9.9 eV against a measured 8.9 (Afanas'ev and Stesmans, 2000)."], "quench_ps": 13.8, "partly_crystallised": false, "density_g_cm3": 3.573, "optical_permittivity_zz": 3.808, "gap_ev": {"r2scan": 3.608, "hse06": 4.652, "dielectric_dependent_pbe0": 5.534, "dielectric_dependent_pbe0_with_vibrations": 5.22}, "cations": {"Nb": {"anions_around": 5.458, "median_bond_angstrom": 1.943}, "Si": {"anions_around": 4.0, "median_bond_angstrom": 1.628}}, "largest_force_left_ev_angstrom": 0.043, "structure_from_learned_potential": {"lattice_angstrom": [[11.926, 0.0, 0.0], [0.0, 11.926, 0.0], [0.0, 0.0, 11.926]], "sites_fractional": [["O", 0.1754, 0.0591, 0.5532], ["Nb", 0.8963, 0.3415, 0.0776], ["Nb", 0.3125, 0.3423, 0.8057], ["Nb", 0.8348, 0.4333, 0.3121], ["O", 0.5779, 0.1941, 0.0171], ["O", 0.9187, 0.3158, 0.2385], ["O", 0.03, 0.2652, 0.0376], ["Nb", 0.5626, 0.2558, 0.648], ["Nb", 0.4664, 0.92, 0.9094], ["O", 0.7139, 0.3002, 0.3187], ["O", 0.6288, 0.0279, 0.1571], ["O", 0.6895, 0.5082, 0.3507], ["Nb", 0.2374, 0.9119, 0.5317], ["Si", 0.8428, 0.7614, 0.8022], ["O", 0.6859, 0.2671, 0.5306], ["O", 0.4405, 0.3243, 0.9043], ["O", 0.5616, 0.0003, 0.3821], ["O", 0.7614, 0.0873, 0.3518], ["Nb", 0.337, 0.6328, 0.8995], ["O", 0.097, 0.7973, 0.9673], ["Si", 0.2326, 0.0776, 0.8716], ["Nb", 0.6581, 0.5571, 0.744], ["O", 0.3054, 0.3937, 0.504], ["O", 0.1689, 0.8411, 0.6437], ["O", 0.4098, 0.5761, 0.4483], ["O", 0.139, 0.6039, 0.2422], ["O", 0.4146, 0.3028, 0.6886], ["O", 0.5227, 0.3889, 0.4852], ["O", 0.5418, 0.4006, 0.0964], ["Nb", 0.6807, 0.4463, 0.4972], ["O", 0.5326, 0.8009, 0.4919], ["O", 0.4632, 0.8312, 0.2736], ["Si", 0.4111, 0.4424, 0.4297], ["O", 0.6389, 0.4001, 0.6873], ["O", 0.3838, 0.953, 0.5751], ["O", 0.6791, 0.6308, 0.0922], ["O", 0.4124, 0.7778, 0.8881], ["Nb", 0.8149, 0.5811, 0.0088], ["O", 0.4529, 0.9196, 0.0675], ["O", 0.6206, 0.9779, 0.9407], ["O", 0.9744, 0.7768, 0.7664], ["O", 0.3035, 0.7864, 0.436], ["Nb", 0.5413, 0.9665, 0.5326], ["O", 0.8101, 0.4741, 0.1478], ["O", 0.1149, 0.8216, 0.196], ["O", 0.1381, 0.9384, 0.3909], ["Nb", 0.1873, 0.2576, 0.0548], ["O", 0.8371, 0.4151, 0.4728], ["O", 0.2269, 0.3645, 0.9518], ["Nb", 0.4916, 0.9753, 0.2137], ["O", 0.6674, 0.5768, 0.5746], ["O", 0.1119, 0.5365, 0.4665], ["Si", 0.0624, 0.8506, 0.3182], ["O", 0.2629, 0.1808, 0.3787], ["O", 0.6747, 0.9861, 0.6112], ["O", 0.7787, 0.2587, 0.0335], ["O", 0.8417, 0.0756, 0.1346], ["O", 0.9551, 0.0907, 0.4483], ["O", 0.9672, 0.6408, 0.0869], ["Nb", 0.1076, 0.6903, 0.1032], ["O", 0.7775, 0.0863, 0.8894], ["O", 0.0473, 0.736, 0.3905], ["O", 0.3763, 0.2505, 0.0963], ["O", 0.4903, 0.6201, 0.2562], ["O", 0.2049, 0.292, 0.2026], ["Nb", 0.644, 0.1861, 0.3914], ["Nb", 0.6835, 0.0017, 0.782], ["Nb", 0.7108, 0.1043, 0.0328], ["O", 0.7868, 0.8834, 0.7854], ["O", 0.6161, 0.1584, 0.751], ["O", 0.3325, 0.5057, 0.8129], ["Nb", 0.4395, 0.7262, 0.3919], ["O", 0.3582, 0.0247, 0.871], ["O", 0.1486, 0.9818, 0.8247], ["Nb", 0.9037, 0.0611, 0.281], ["O", 0.7217, 0.5261, 0.8937], ["Nb", 0.1167, 0.8232, 0.8159], ["O", 0.227, 0.6237, 0.0149], ["O", 0.8381, 0.7202, 0.9323], ["Nb", 0.3534, 0.2336, 0.2686], ["O", 0.0859, 0.2804, 0.4889], ["O", 0.2407, 0.1945, 0.8034], ["Nb", 0.1019, 0.1271, 0.4286], ["O", 0.37, 0.066, 0.2263], ["O", 0.1796, 0.3933, 0.6957], ["O", 0.9452, 0.5471, 0.3257], ["O", 0.0533, 0.1164, 0.268], ["O", 0.5413, 0.927, 0.7625], ["O", 0.5104, 0.2063, 0.308], ["Si", 0.4872, 0.2935, 0.0287], ["O", 0.2033, 0.1078, 0.0014], ["O", 0.4488, 0.6003, 0.0172], ["O", 0.9152, 0.4589, 0.9702], ["Nb", 0.1594, 0.4045, 0.5447], ["Si", 0.064, 0.6048, 0.3562], ["Nb", 0.5455, 0.5585, 0.1286], ["O", 0.3872, 0.3908, 0.3077], ["O", 0.7765, 0.6703, 0.7301], ["O", 0.9393, 0.9082, 0.2954], ["O", 0.2232, 0.7092, 0.8091], ["O", 0.5249, 0.1393, 0.5385], ["O", 0.5293, 0.6133, 0.7803]]}, "structure_after_r2scan": {"lattice_angstrom": [[11.848, -0.059, -0.098], [-0.059, 11.877, -0.145], [-0.098, -0.145, 11.729]], "sites_fractional": [["O", 0.1766, 0.0582, 0.5607], ["Nb", 0.887, 0.3409, 0.075], ["Nb", 0.3029, 0.332, 0.8015], ["Nb", 0.8408, 0.4339, 0.3185], ["O", 0.5703, 0.1868, 0.0246], ["O", 0.9029, 0.3052, 0.2414], ["O", 0.0253, 0.2717, 0.0401], ["Nb", 0.5596, 0.2616, 0.6614], ["Nb", 0.4607, 0.9279, 0.8937], ["O", 0.7063, 0.3193, 0.3451], ["O", 0.6356, 0.0175, 0.1559], ["O", 0.699, 0.5214, 0.356], ["Nb", 0.2403, 0.9122, 0.5265], ["Si", 0.8447, 0.7563, 0.8045], ["O", 0.689, 0.28, 0.5515], ["O", 0.4339, 0.3053, 0.8981], ["O", 0.5678, 0.9952, 0.3813], ["O", 0.7626, 0.1042, 0.3522], ["Nb", 0.3467, 0.6324, 0.883], ["O", 0.107, 0.7854, 0.9594], ["Si", 0.2254, 0.0735, 0.8664], ["Nb", 0.6388, 0.5617, 0.7599], ["O", 0.3014, 0.4029, 0.5094], ["O", 0.1796, 0.832, 0.6365], ["O", 0.4198, 0.5755, 0.4496], ["O", 0.157, 0.6087, 0.2453], ["O", 0.4004, 0.2849, 0.6814], ["O", 0.5211, 0.3841, 0.4986], ["O", 0.5359, 0.405, 0.0846], ["Nb", 0.6841, 0.4467, 0.4942], ["O", 0.5353, 0.7996, 0.4886], ["O", 0.471, 0.8257, 0.2644], ["Si", 0.4125, 0.4402, 0.4378], ["O", 0.6145, 0.4007, 0.7318], ["O", 0.3874, 0.9582, 0.5671], ["O", 0.6917, 0.6399, 0.1145], ["O", 0.3817, 0.7969, 0.8676], ["Nb", 0.8175, 0.5884, 0.0197], ["O", 0.4516, 0.922, 0.0557], ["O", 0.6211, 0.9775, 0.9344], ["O", 0.9743, 0.7639, 0.7586], ["O", 0.3051, 0.786, 0.4252], ["Nb", 0.548, 0.9644, 0.5322], ["O", 0.8143, 0.4748, 0.154], ["O", 0.1205, 0.8242, 0.188], ["O", 0.1407, 0.9436, 0.3856], ["Nb", 0.1838, 0.2546, 0.0559], ["O", 0.8455, 0.4294, 0.4841], ["O", 0.2264, 0.3607, 0.954], ["Nb", 0.4935, 0.97, 0.2069], ["O", 0.6516, 0.5651, 0.5898], ["O", 0.1206, 0.5537, 0.4732], ["Si", 0.0621, 0.8562, 0.3083], ["O", 0.2677, 0.1786, 0.3874], ["O", 0.6881, 0.9893, 0.6069], ["O", 0.7666, 0.2597, 0.0283], ["O", 0.8425, 0.0823, 0.1302], ["O", 0.9571, 0.0903, 0.4522], ["O", 0.9815, 0.6309, 0.0857], ["Nb", 0.1236, 0.686, 0.0995], ["O", 0.7821, 0.0863, 0.8872], ["O", 0.0436, 0.7425, 0.3808], ["O", 0.3722, 0.2469, 0.0976], ["O", 0.4855, 0.6125, 0.2493], ["O", 0.2036, 0.2849, 0.2085], ["Nb", 0.6401, 0.1887, 0.4035], ["Nb", 0.6907, 0.0005, 0.7776], ["Nb", 0.7057, 0.1003, 0.0316], ["O", 0.7907, 0.8789, 0.7865], ["O", 0.6106, 0.1538, 0.7555], ["O", 0.341, 0.4926, 0.8125], ["Nb", 0.4406, 0.7227, 0.3852], ["O", 0.3597, 0.0411, 0.8624], ["O", 0.1519, 0.9669, 0.8203], ["Nb", 0.9048, 0.0711, 0.2789], ["O", 0.6994, 0.5431, 0.9134], ["Nb", 0.1217, 0.8057, 0.8063], ["O", 0.2447, 0.6244, 0.011], ["O", 0.8473, 0.7227, 0.9382], ["Nb", 0.3534, 0.2268, 0.271], ["O", 0.0857, 0.2884, 0.4845], ["O", 0.2176, 0.1898, 0.7979], ["Nb", 0.1043, 0.1296, 0.4361], ["O", 0.3704, 0.0599, 0.2292], ["O", 0.1714, 0.3973, 0.7], ["O", 0.9622, 0.5384, 0.3219], ["O", 0.0547, 0.1235, 0.2715], ["O", 0.5438, 0.9241, 0.7486], ["O", 0.5186, 0.2001, 0.3025], ["Si", 0.4814, 0.2891, 0.0267], ["O", 0.197, 0.1038, 0.9994], ["O", 0.4643, 0.6248, 0.0085], ["O", 0.8958, 0.4566, 0.9639], ["Nb", 0.1545, 0.4159, 0.5476], ["Si", 0.0749, 0.611, 0.3552], ["Nb", 0.5512, 0.5643, 0.1196], ["O", 0.3929, 0.3823, 0.3141], ["O", 0.7675, 0.6633, 0.7397], ["O", 0.9404, 0.9164, 0.2841], ["O", 0.2152, 0.6789, 0.7939], ["O", 0.5366, 0.14, 0.5362], ["O", 0.508, 0.6299, 0.7872]]}, "run_times": ["r²SCAN and HSE06 on the channel's crystal in our DFT code (8 atoms): 15 s on 16 vCPUs (AMD EPYC).", "melt and quench of the insulator on the channel with PET-MAD, 10 runs (219 atoms): 562 to 2,182 s each on 16 vCPUs (AMD EPYC, Intel Xeon).", "r²SCAN relaxation of the stack in our DFT code, 10 runs (219 atoms): 243 to 984 s each on 16 vCPUs (AMD EPYC, Intel Xeon).", "melt, quench and vibrations of the glass with PET-MAD, on its energy's gradient, 6 runs (102 atoms): 3,851 to 4,042 s each on 4 vCPUs (AMD EPYC).", "r²SCAN relaxation of the glass in our DFT code, 6 runs (102 atoms): 176 to 1,251 s each on 16 vCPUs (AMD EPYC, Intel Xeon).", "levels of the glass in our DFT code, once with HSE06 and twice with dielectric-dependent PBE0, 6 runs (102 atoms): 224 to 452 s each on 16 vCPUs (AMD EPYC, Intel Xeon)."]}